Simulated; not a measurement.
{"formula": "MgHg2Te3", "space_group": "Cc", "property": "phonon spectrum", "method": {"name": "harmonic phonons by finite displacements in r²SCAN+rVV10", "program": "The DFT code for the forces and phonopy 4.13 for the dynamical matrices, with our own scripts for the force constants, their interpolation and the sums", "known_error": "In our tests of r²SCAN on insulators without moments, the highest optical frequency at Γ, without any longitudinal shift, was typically 1.3% from the measured one (91 crystals) and the entropy at 298 K 1.2% (62), with nine in ten within about 6 and 4%, but one soft polar mode was 30% too low. Those tests had phonopy's usual interpolation, and not this one, which hasn't been tested against measurement. It's least sure for the softest sound waves, which it can make too stiff or too soft, and so for the displacements, above all in layers, chains or molecules."}, "notes": ["The force constants are from frozen waves at 6 distinct wavevectors, on a superlattice that is at least 15 Å across.", "The LO–TO splitting is from Born charges and ε∞ found by perturbation theory with r²SCAN.", "The optical frequencies at Γ are without the shift of the longitudinal modes.", "The sums over the modes are given whether or not the crystal survives to each temperature, and leave out anharmonicity and thermal expansion.", "An instability between the calculated wavevectors could be missed, as could a weak one to a uniform strain.", "The Debye temperature is that of a Debye spectrum with the same mean frequency, and can lie far from the usual one, which rests on the sound waves.", "Wavevectors q are in the reciprocal axes of the conventional cell. After ≡ comes the shortest equivalent one.", "The values leave out spin–orbit coupling.", "The remaining notes are on the crystal's structure and ground state.", "The ground state's two gaps alone don't show whether spin–orbit coupling has inverted the bands.", "Without spin–orbit coupling, a narrow gap in r²SCAN+rVV10 of a compound of Sb, Te, Hg or Tl can be too wide as well as too narrow.", "With spin–orbit coupling a gap in r²SCAN+rVV10 is usually too narrow, unless the bands are inverted, so it needn't be nearer the real one than the gap without."], "values": {"has_imaginary_modes": false, "highest_frequency_cm-1": 262, "optical_frequencies_at_gamma_cm-1": [17, 19, 21, 24, 29, 32, 36, 39, 43, 49, 88, 95, 97, 101, 107, 118, 118, 120, 122, 123, 125, 125, 132, 133, 136, 137, 137, 244, 244, 244, 248, 252, 259], "highest_longitudinal_frequency_at_gamma_cm-1": 262, "frequencies_at_zone_boundary_cm-1": {"q = (1/2, 1/2, 1/2)": [16, 18, 19, 19, 22, 22, 27, 32, 34, 40, 43, 45, 73, 79, 90, 95, 103, 110, 120, 121, 123, 124, 125, 127, 128, 131, 132, 133, 135, 137, 243, 244, 250, 251, 258, 260], "q = (1, 0, 0) ≡ (0, 1, 0)": [17, 17, 18, 19, 22, 22, 25, 27, 37, 41, 41, 50, 62, 74, 96, 100, 100, 113, 119, 120, 120, 123, 125, 127, 128, 131, 131, 135, 135, 139, 243, 245, 250, 252, 255, 258], "q = (0, 0, 1/2)": [18, 18, 19, 19, 22, 22, 33, 33, 38, 38, 44, 44, 71, 71, 97, 97, 103, 103, 120, 120, 122, 122, 127, 127, 131, 131, 133, 133, 137, 137, 242, 242, 248, 248, 261, 261], "q = (1/2, 1/2, 0)": [19, 21, 22, 22, 23, 26, 29, 35, 36, 40, 48, 52, 60, 80, 93, 97, 101, 108, 118, 122, 122, 124, 124, 126, 129, 130, 132, 135, 137, 138, 244, 245, 248, 252, 254, 257], "q = (1, 0, 1/2) ≡ (0, 1, 1/2)": [20, 20, 22, 22, 25, 25, 32, 32, 39, 39, 48, 48, 77, 77, 94, 94, 100, 100, 122, 122, 124, 124, 125, 125, 128, 128, 134, 134, 136, 136, 244, 244, 249, 249, 257, 257]}, "dispersion_cm-1": {"(ζ, 0, 0)": {"ζ = 0": [0, 0, 0, 17, 19, 21, 24, 29, 32, 38, 39, 43, 49, 88, 97, 100, 102, 107, 118, 118, 120, 123, 124, 125, 128, 133, 135, 137, 137, 137, 244, 244, 248, 252, 257, 259], "ζ = 1/2*": [17, 19, 20, 22, 25, 25, 29, 30, 36, 40, 49, 50, 62, 84, 90, 96, 103, 108, 119, 120, 123, 123, 125, 126, 129, 130, 133, 134, 138, 138, 244, 245, 248, 251, 253, 257], "ζ = 1": [17, 17, 18, 19, 22, 22, 25, 27, 37, 41, 41, 50, 62, 74, 96, 100, 100, 113, 119, 120, 120, 123, 125, 127, 128, 131, 131, 135, 135, 139, 243, 245, 250, 252, 255, 258]}, "(0, ζ, 0)": {"ζ = 0": [0, 0, 0, 17, 19, 21, 24, 30, 32, 36, 39, 46, 49, 90, 95, 98, 101, 109, 118, 120, 122, 123, 124, 125, 127, 132, 134, 136, 137, 140, 244, 244, 244, 252, 258, 261], "ζ = 1/2*": [12, 18, 20, 20, 22, 24, 27, 29, 33, 35, 38, 46, 50, 85, 94, 98, 102, 111, 119, 120, 122, 123, 124, 125, 130, 131, 132, 135, 138, 139, 243, 244, 248, 253, 256, 260], "ζ = 1": [17, 17, 18, 19, 22, 22, 25, 27, 37, 41, 41, 50, 62, 74, 96, 100, 100, 113, 119, 120, 120, 123, 125, 127, 128, 131, 131, 135, 135, 139, 243, 245, 250, 252, 255, 258]}, "(0, 0, ζ)": {"ζ = 0": [0, 0, 0, 17, 19, 21, 24, 29, 33, 36, 39, 43, 51, 88, 95, 97, 102, 107, 118, 120, 122, 123, 125, 125, 132, 133, 133, 136, 137, 137, 244, 244, 245, 248, 259, 262], "ζ = 1/4*": [12, 12, 18, 19, 23, 23, 30, 31, 37, 39, 40, 43, 51, 85, 96, 97, 103, 105, 119, 120, 121, 122, 126, 127, 130, 132, 133, 136, 136, 138, 243, 243, 246, 248, 259, 262], "ζ = 1/2": [18, 18, 19, 19, 22, 22, 33, 33, 38, 38, 44, 44, 71, 71, 97, 97, 103, 103, 120, 120, 122, 122, 127, 127, 131, 131, 133, 133, 137, 137, 242, 242, 248, 248, 261, 261]}}, "density_of_states": {"bin_width_cm-1": 20, "percent_of_modes": [6, 22, 7, 3, 8, 7, 31, 0, 0, 0, 0, 0, 16, 0]}, "mean_frequency_cm-1": 109, "mean_frequency_by_element_cm-1": {"Mg": 227, "Hg": 58, "Te": 104}, "debye_temperature_of_the_mean_frequency_K": 209, "widest_gap_cm-1": 102, "branch_groups": [{"branches": 30, "range_cm-1": [0, 140], "kinetic_energy_percent": {"Te": 58, "Hg": 40}}, {"branches": 6, "range_cm-1": [242, 262], "kinetic_energy_percent": {"Mg": 87, "Te": 12}}], "zero_point_energy_meV_per_atom": 20.3, "vibrational_free_energy_meV_per_atom": {"50 K": 17, "100 K": 8, "200 K": -26, "298 K": -71, "600 K": -254, "1000 K": -557}, "vibrational_entropy_J_per_K_mol_atoms": {"50 K": 12.8, "100 K": 24.4, "200 K": 39.4, "298 K": 48.9, "600 K": 66.0, "1000 K": 78.7}, "isochoric_heat_capacity_J_per_K_mol_atoms": {"50 K": 13.4, "100 K": 19.7, "200 K": 23.2, "298 K": 24.1, "600 K": 24.7, "1000 K": 24.9}, "isochoric_specific_heat_at_298_K_J_per_g_K": 0.179, "mean_on_site_force_constant_N_per_m": {"Mg": 79, "Hg": 62, "Te": 100}, "rms_displacement_along_one_axis_at_298_K_Å": {"Mg": 0.154, "Hg": 0.202, "Te": 0.15}, "rms_displacement_along_one_axis_at_0_K_Å": {"Mg": 0.065, "Hg": 0.049, "Te": 0.044}, "rms_displacement_by_axis_at_298_K_Å": {"Mg": {"a": 0.155, "b": 0.153, "c": 0.155}, "Hg": {"a": 0.202, "b": 0.202, "c": 0.202}, "Te": {"a": 0.15, "b": 0.148, "c": 0.15}}}, "structure": {"cell": {"a": 7.952, "b": 13.764, "c": 7.976, "beta": 109.63}, "sites": [["Mg", "4a", 0, 0.0832, 0], ["Hg", "4a", 0.0017, 0.4171, 1.0021], ["Hg", "4a", 0.0029, 0.2491, 0.504], ["Te", "4a", 0.3723, 0.0841, 0.1258], ["Te", "4a", 0.3799, 0.252, 0.6274], ["Te", "4a", 0.3798, 0.4196, 0.1303]], "relaxed_in": "r²SCAN+rVV10", "starting_structure": "a calculated one from the Open Quantum Materials Database"}, "ground_state": {"method": "r²SCAN+rVV10", "program": "dft", "energy_above_hull_meV_per_atom": 13, "magnetic_order": "none"}, "notes_on_the_results": {"notes": ["For the interpolation, each force constant, apart from the dipoles' part, which is summed by Ewald's method, is shared among its pair's periodic images, with weights that fall as the seventh power of their distance, and the shares are then adjusted to meet Born and Huang's conditions of rotational invariance and zero stress. That leaves the modes at the superlattice's own wavevectors as they were calculated.", "The zone's boundary is listed only where a wave doubles the cell. The softest mode there has 77% of its kinetic energy on Hg and 23% on Te. Hg moves furthest.", "The dispersion's lines are in the reciprocal axes of the conventional cell, and run from Γ up to the wave that doubles the primitive cell. A point with * is interpolated, which is least sure for the lowest branches, and can make a real mode imaginary, or an imaginary one real. At ζ = 0 the longitudinal modes have their shift for that direction."]}, "run_times": {"this_property": ["r²SCAN+rVV10 single point, 163 runs: from 24 s (12 atoms, 192 k-points) to 2.1 min (24 atoms, 96 k-points) on 16 vCPUs, summing to 3.0 h.", "r²SCAN DFPT permittivity and Born charges with their ground state (12 atoms, 96 k-points, further k-points of its own for the field's response): 11 min on 4 vCPUs (Intel Xeon 6975P-C).", "phonopy, phonon spectrum and thermal properties from given force constants (12 atoms): 3 s on 4 vCPUs (AMD EPYC).", "phonopy, phonon spectrum and thermal properties from given force constants (12 atoms): 8 s on 1 vCPU (Intel Xeon).", "phonopy, phonon density of states from given force constants (12 atoms): 2 s on 1 vCPU (Intel Xeon).", "phonopy, phonon dispersion from given force constants (12 atoms): 1 s on 1 vCPU (Intel Xeon).", "Together these used 49 vCPU-hours."]}}